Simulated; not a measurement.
{"formula": "BaCoTeO5", "space_group": "C2/c", "property": "band gap", "method": {"name": "HSE06, without phonons or spin–orbit coupling, but for the values that name the coupling", "program": "dft", "known_error": "In our tests on 44 magnetic insulators of 3d metals, HSE06 missed the measured gap, mostly an edge of absorption, by 0.7 eV on average, and was usually too wide."}, "notes": ["Whether the gap is direct is judged in the zone of the magnetic cell, which is twice as large as the crystal's primitive cell and folds its bands.", "Excitations within a partly filled d shell can absorb light far below this gap.", "That is with the moments along c, and is only an estimate, since a magnet's band edges may be other states in the two methods.", "The remaining notes are on the crystal's structure and ground state.", "r²SCAN+U can choose the wrong magnetic order, or give one to a crystal that really has none."], "values": {"band_gap_eV": 2.78, "gap_type": "indirect", "least_direct_gap_eV": 2.82, "band_gap_with_spin_orbit_eV": 2.79, "sizes_of_the_largest_moments_within_atomic_spheres_μB": {"Co": 2.52}}, "structure": {"cell": {"a": 6.959, "b": 9.649, "c": 7.454, "beta": 112.23}, "sites": [["Ba", "4e", 0, 0.3367, 0.25], ["Co", "4e", 0, 0.6924, 0.25], ["Te", "4a", 0, 0, 0], ["O", "4e", 0, 0.0605, 0.25], ["O", "8f", 0.0912, 0.1843, 0.5873], ["O", "8f", 0.2154, 0.4389, 0.9225]], "relaxed_in": "r²SCAN+U (U = 2.3 eV on Co)", "starting_structure": "a calculated one from the Alexandria database"}, "ground_state": {"method": "r²SCAN+U", "program": "dft", "energy_above_hull_meV_per_atom": 32, "band_gap_eV": 1.91, "band_gap_with_spin_orbit_eV": 1.91, "magnetic_order": "antiferromagnetic"}, "notes_on_the_results": {"notes": ["The gap with spin–orbit coupling is HSE06's, plus the 0.01 eV that the coupling adds to the gap in r²SCAN+U on this structure."]}, "run_times": {"this_property": ["HSE06 single point with band energies (32 atoms, 20 k-points, bands at 6 k-points, spin-polarised): 1.9 min on 16 vCPUs (AMD EPYC)."]}}